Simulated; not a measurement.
{"formula": "Cu5P", "space_group": "Cmmm", "property": "orbital make-up of the electronic states", "method": {"name": "r²SCAN, with Löwdin's projections of the states", "program": "our DFT code", "known_error": "In our tests on 61 crystals, our DFT code and VASP agreed within 0.05 eV on a centre and 1 point on a share nine times in ten, but another choice of orbitals often changes a share by 10 to 60% of itself, and typically moves a centre by 0.1 eV, or by 0.3 for an early metal's d and 0.7 for a metal's p."}, "notes": ["Our DFT code projects the states on free atoms' orbitals, made orthogonal by Löwdin's method, and our own script averages over energy, so counts and shares are approximate.", "A shell's centre is the mean energy of the middle 80% of its filled states, over all its element's atoms, and its marks are the means around their 10% and 90% points. Its count includes its share of the bonds, so a formally empty shell has one too.", "Energies are from the Fermi level, and states are counted down to −12 eV, or −17 for P 3p. A shell may have gaps between its marks, so its centre is a mean and needn't be a level. Weight in a distant band can pull a mark far out, and the centre too.", "Densities of states are of both spins, and are converged to about 5%, except beside narrow peaks and in dips. Those at the Fermi level are averaged over about 0.1 eV, so beside a steep edge they take in its tail.", "The rest of the states lies in shells that aren't named, such as most elements' outer s, or in no orbital, as between the atoms. Most metals' empty p shells aren't projected on, so their neighbours' counts and shares take in part of that weight."], "structure": {"cell": {"a": 3.581, "b": 10.832, "c": 3.604}, "sites": [["Cu", "2a", 0, 0, 0], ["Cu", "4i", 0, 0.3318, 0], ["Cu", "4j", 0, 0.1637, 0.5], ["P", "2c", 0.5, 0, 0.5]], "relaxed_in": "r²SCAN", "starting_structure": "a calculated one from the Alexandria database"}, "values": {"filled_shells": {"Cu 3d": {"electrons_per_atom": 9.7, "centre_eV": -3.18, "lower_mark_eV": -4.8, "upper_mark_eV": -1.9}, "P 3p": {"electrons_per_atom": 4.1, "centre_eV": -4.76, "lower_mark_eV": -7.7, "upper_mark_eV": -0.7}}, "states_at_the_fermi_level_per_eV_per_atom": 0.31, "mean_states_per_eV_per_atom_in_ranges_from_the_fermi_level": {"−1.5 to 0 eV": 0.44, "−0.3 to 0 eV": 0.34, "0 to 0.3 eV": 0.27, "0 to 1.5 eV": 0.22}, "shares_at_the_fermi_level_percent": {"Cu 3d": 34, "P 3p": 30, "the rest": 36}, "states_at_the_fermi_level_per_eV_per_atom_of_its_element": {"Cu 3d": 0.12, "P 3p": 0.55}}, "ground_state": {"method": "r²SCAN", "program": "our DFT code", "energy_above_hull_meV_per_atom": 64, "magnetic_order": "none"}, "notes_on_the_results": {"notes": ["Within 1.5 eV of the Fermi level the density of states, per eV and atom and averaged over about 0.1 eV, is highest (0.59) at −1.15 eV. Within 1.5 eV of the Fermi level it is lowest (0.16) at the upper end of that range."]}, "run_times": {"this_property": ["Our DFT code, r²SCAN single point with density of states (6 atoms, 1,210 k-points, 6,498-point k-mesh for the density of states): 22 s on 16 vCPUs (AMD EPYC)."]}}